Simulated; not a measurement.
{"formula": "La2IrB10", "space_group": "Pbam", "property": "orbital make-up of the electronic states", "method": {"name": "r²SCAN, with Löwdin's projections of the states", "program": "our DFT code", "known_error": "In our tests on 61 crystals, our DFT code and VASP agreed within 0.05 eV on a centre and 1 point on a share nine times in ten, but another choice of orbitals often changes a share by 10 to 60% of itself, and typically moves a centre by 0.1 eV, or by 0.3 for an early metal's d and 0.7 for a metal's p."}, "notes": ["Our DFT code projects the states on free atoms' orbitals, made orthogonal by Löwdin's method, and our own script averages over energy, so counts and shares are approximate.", "A shell's centre is the mean energy of the middle 80% of its filled states, over all its element's atoms, and its marks are the means around their 10% and 90% points. Its count includes its share of the bonds, so a formally empty shell has one too.", "Energies are from the Fermi level, and states are counted down to −12 eV, or −17 for La 5d and B 2p. A shell may have gaps between its marks, so its centre is a mean and needn't be a level. Weight in a distant band can pull a mark far out, and the centre too.", "Densities of states are of both spins, and are converged to about 5%, except beside narrow peaks and in dips. Those at the Fermi level are averaged over about 0.1 eV, so beside a steep edge they take in its tail.", "The rest of the states lies in shells that aren't named, such as most elements' outer s, or in no orbital, as between the atoms. Most metals' empty p shells aren't projected on, so their neighbours' counts and shares take in part of that weight.", "The d shell of La is wide enough to take in part of the neighbours' states, so its weight in the filled states and at the Fermi level can be too high.", "The f shell of La is empty in the free atom, so its count is mixed in from other states, and its weight in the filled states and at the Fermi level depends much on the projection.", "These states are calculated without spin–orbit coupling, which would split Ir 5d."], "structure": {"cell": {"a": 5.779, "b": 11.531, "c": 4.252}, "sites": [["La", "4g", 0.2094, 0.3664, 0], ["Ir", "2b", 0, 0, 0.5], ["B", "4h", 0.0553, 0.1924, 0.5], ["B", "4h", 0.1201, 0.5435, 0.5], ["B", "4h", 0.1395, 0.6967, 0.5], ["B", "8i", 0.2167, 0.1176, 0.201]], "relaxed_in": "r²SCAN", "starting_structure": "a calculated one from the Alexandria database"}, "values": {"filled_shells": {"La 5d": {"electrons_per_atom": 1.7, "centre_eV": -4.31, "lower_mark_eV": -9.5, "upper_mark_eV": -0.8}, "La 4f": {"electrons_per_atom": 0.2, "centre_eV": -2.69, "lower_mark_eV": -6.4, "upper_mark_eV": -0.5}, "Ir 5d": {"electrons_per_atom": 7.6, "centre_eV": -3.83, "lower_mark_eV": -7.1, "upper_mark_eV": -1.9}, "B 2p": {"electrons_per_atom": 2.4, "centre_eV": -5.02, "lower_mark_eV": -10.7, "upper_mark_eV": -1.9}}, "states_at_the_fermi_level_per_eV_per_atom": 0.16, "mean_states_per_eV_per_atom_in_ranges_from_the_fermi_level": {"−1.5 to 0 eV": 0.12, "−0.3 to 0 eV": 0.14, "0 to 0.3 eV": 0.19, "0 to 1.5 eV": 0.19}, "shares_at_the_fermi_level_percent": {"B 2p": 40, "La 5d": 34, "Ir 5d": 14, "La 4f": 8, "the rest": 5}, "states_at_the_fermi_level_per_eV_per_atom_of_its_element": {"La 5d": 0.35, "La 4f": 0.082, "Ir 5d": 0.29, "B 2p": 0.081}}, "ground_state": {"method": "r²SCAN", "program": "our DFT code", "energy_above_hull_meV_per_atom": 0, "magnetic_order": "none"}, "notes_on_the_results": {"notes": ["Within 1.5 eV of the Fermi level the density of states, per eV and atom and averaged over about 0.1 eV, is highest (0.27) at the upper end of that range. Within 1.5 eV of the Fermi level it is lowest (0.078) at −1.10 eV."]}, "run_times": {"this_property": ["Our DFT code, r²SCAN single point with density of states (26 atoms, 144 k-points, 1,152-point k-mesh for the density of states): 57 s on 16 vCPUs (AMD EPYC)."]}}